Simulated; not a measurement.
{"formula": "Pt6Cu5B", "space_group": "Immm", "property": "Bader charges", "method": {"name": "r²SCAN, with Bader's analysis of the density", "program": "our DFT code", "known_error": "In our tests on over 100 crystals, our DFT code's and VASP's mean charges of an element differed by 0.01 e in the median, and by about 0.3 e at most, in perchlorates, where our DFT code's match a calculation with all the electrons."}, "notes": ["Sites are numbered by element in the order of the structure's list, and are given only where an element's atoms differ by 0.05 e or more.", "A Bader charge is not an oxidation state: in a salt it's usually smaller, and in an alloy it also counts how the atoms share the space.", "Our own script averages the atoms' charges, and gives any maximum of the density on a bond between two like atoms of a non-metal or metalloid to those atoms.", "Electrons between the atoms, as in an electride, count as an atom's unless the density has a maximum there.", "The values leave out spin–orbit coupling."], "structure": {"cell": {"a": 4.085, "b": 6.658, "c": 11.498}, "sites": [["Pt", "4g", 0, 0.2921, 0], ["Pt", "8l", 0, 0.2166, 0.3441], ["Cu", "2b", 0, 0.5, 0.5], ["Cu", "4i", 0, 0, 0.1508], ["Cu", "4j", 0.5, 0, 0.3016], ["B", "2c", 0.5, 0.5, 0]], "relaxed_in": "r²SCAN", "starting_structure": "a calculated one from the Alexandria database"}, "values": {"mean_charges_e": {"Pt": -0.38, "Cu": 0.38, "B": 0.37}, "charges_of_unlike_sites_e": {"Pt1": -0.3, "Pt2": -0.41}, "mean_basin_volumes_Å3": {"Pt": 16.5, "Cu": 10.1, "B": 6.7}}, "ground_state": {"method": "r²SCAN", "program": "our DFT code", "energy_above_hull_meV_per_atom": 86, "magnetic_order": "none"}, "run_times": {"this_property": ["Our DFT code, r²SCAN single point with Bader charges (12 atoms, 648 k-points): 31 s on 16 vCPUs (Intel Xeon)."]}}